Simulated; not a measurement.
{"formula": "In2CrF5", "space_group": "P-1", "property": "magnetic ground state among collinear orders", "method": {"name": "r²SCAN+U (U = 1 eV on Cr)", "program": "dft", "known_error": "On oxides and halides with a U in our tests, it told rightly whether a magnet has a net moment or is an antiferromagnet in 158 of 184, missed measured ordered moments by 0.3 μB on average, and gave an order to 10 of 11 that really have none. Its competing phases and elements may have used one too. Put on one zero, their energies agreed within 0.13 meV per atom in nine of ten, but about one magnetic run in fifty ended in another state."}, "notes": ["The moments are spins alone, and a site's is that within a sphere whose radius is about 0.4 of its atom's shortest bond.", "A label such as Cr1 counts that element's sites, in the structure's order.", "In our tests on five chlorides and bromides, the gap in r²SCAN with a U was up to 1.5 eV too narrow. We have tested no fluoride, whose gap may be several eV too narrow."], "caution": "Some of these results are doubtful; see the notes after them.", "values": {"magnetic_order": "ferromagnetic", "kind_of_order_is_decided_in_this_method": false, "net_moment_μB_per_formula_unit": 3.0, "magnetisation_T": 0.26, "site_moments_μB": {"Cr1": 2.38, "Cr2": 2.42}, "list_of_orders": [{"order": "parallel spins", "energy_meV_per_magnetic_atom": 0}, {"order": "spins opposed in none of the Cr1–Cr2 pairs at 3.62 Å, none of the Cr1–Cr1 pairs at 5.46 Å and all of the Cr1–Cr2 pairs at 7.30 Å", "energy_meV_per_magnetic_atom": 0.1}, {"order": "spins opposed in none of the Cr1–Cr2 pairs at 3.62 Å, all of the Cr1–Cr1 pairs at 5.46 Å and half of the Cr1–Cr2 pairs at 7.30 Å", "energy_meV_per_magnetic_atom": 0.2}, {"order": "spins opposed in all of the Cr1–Cr2 pairs at 3.62 Å, all of the Cr1–Cr1 pairs at 5.46 Å and half of the Cr1–Cr2 pairs at 7.30 Å", "energy_meV_per_magnetic_atom": 0.9}]}, "structure": {"cell": {"a": 5.46, "b": 7.249, "c": 7.869, "alpha": 112.44, "beta": 105.66, "gamma": 99.53}, "sites": [["In", "2i", 0.3159, 0.1091, 0.6674], ["In", "2i", 0.3806, 0.6386, 0.6809], ["Cr", "1a", 0, 0, 0], ["Cr", "1c", 0, 0.5, 0], ["F", "2i", 0.1353, 0.3819, 0.7964], ["F", "2i", 0.1384, 0.773, 0.0149], ["F", "2i", 0.1623, 0.1577, 0.2769], ["F", "2i", 0.3222, 0.1284, 0.982], ["F", "2i", 0.3377, 0.5576, 0.1966]], "relaxed_in": "r²SCAN+U (U = 1 eV on Cr)", "starting_structure": "a guess, made by putting other elements into another crystal's structure, and relaxing or resizing it with learned potentials"}, "ground_state": {"method": "r²SCAN+U", "program": "dft", "energy_above_hull_meV_per_atom": 9}, "notes_on_the_results": {"notes": ["By their coarse meshes of k-points, the list's energies can be several meV off.", "The lowest orders that were compared lie within 1 meV per magnetic atom of each other, so in this method the crystal would order only below about 10 K, if at all, unless other pairs of spins couple more strongly.", "The magnetic order is undecided, since the lowest states are too close to rank with confidence. One of them has opposed spins and no net moment, and the values are for another.", "This is the lowest state found from 16 collinear starts. The list's distances and energies, per Cr, are from rougher runs with fewer k-points, on the structure relaxed from parallel spins. With the full k-points, and relaxed only where that promised a gain, the best other state lies 0.1 meV per Cr higher. The gap depends on the order: in r²SCAN+U and on the same k-points, another state, with opposed spins and no net moment, has a gap that is 0.12 eV wider. In the rougher runs, an opposed order at +0.9 meV per Cr has a gap in r²SCAN+U that is 0.35 eV wider than parallel spins'. The list leaves out further states, from +0.7 up."]}}